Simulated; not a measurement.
{"formula": "La2CrN4", "space_group": "Pnma", "property": "elastic stiffness", "method": {"name": "r²SCAN, from the stresses under small strains with the atoms relaxed, at 0 K", "program": "dft", "known_error": "In our tests of r²SCAN on semiconductors and insulators without moments, the bulk modulus was typically 6% from the measured one (167 crystals), and the shear modulus 4%, mostly too high (57)."}, "notes": ["The remaining notes are on the crystal's structure and ground state.", "The gap in r²SCAN is typically 20 to 30% too narrow, by our tests."], "caution": "Some of these results are doubtful; see the notes after them.", "structure": {"cell": {"a": 7.3, "b": 5.552, "c": 10.063}, "sites": [["La", "4c", 0.0169, 0.25, 0.1901], ["La", "4c", 0.3452, 0.25, 0.9242], ["Cr", "4c", 0.2745, 0.25, 0.5742], ["N", "4c", 0.0087, 0.25, 0.912], ["N", "4c", 0.2093, 0.25, 0.4086], ["N", "8d", 0.1786, 0.5026, 0.6417]], "relaxed_in": "r²SCAN", "starting_structure": "a calculated one from the Alexandria database"}, "values": {"bulk_modulus_GPa": null, "shear_modulus_GPa": null, "young_modulus_GPa": null, "poisson_ratio": null, "elastically_stable": null, "elastic_constants_GPa": null, "density_g_per_cm3": 6.28}, "ground_state": {"method": "r²SCAN", "program": "dft", "energy_above_hull_meV_per_atom": 0, "magnetic_order": "none"}, "notes_on_the_results": {"notes": ["A strain of about 1% moves atoms by up to 0.16 Å, too far for the stresses to be taken as linear in it, so there are no reliable elastic constants. The crystal is very soft along that motion, or unstable. Atoms of the site N2, counting that element's sites in the structure's order, move furthest, one of them roughly along b, under the strain ε₁ = −1%, ε₄ = −1.5% (x along a and y in the plane of a and b).", "A linear fit to the stresses all the same gives, in GPa, C₁₁ = 272, C₁₂ = 89.9, C₁₃ = 83.8, C₂₂ = 195, C₂₃ = 61.3, C₃₃ = 170, C₄₄ = −26.0, C₅₅ = 63.1, C₆₆ = 68.9 (atoms relaxed under strains of about 1%, x along a and y in the plane of a and b). By those the crystal would be mechanically unstable, but such a fit can't show that it is. These numbers may be far off, and don't count as results."]}, "run_times": {"this_property": ["r²SCAN relaxation in a fixed cell for the elastic constants, 6 runs (28 atoms, 48 k-points): from 15 s (6 steps) to 64 s (7 steps) on 16 vCPUs, summing to 4.5 min."]}}